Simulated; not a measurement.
{"formula": "ThZn3Ga", "space_group": "I4mm", "property": "relaxed structure and formation energy", "method": {"name": "r²SCAN", "program": "our DFT code", "known_error": "On alloys and other crystals with few anions or none in our tests, it missed measured formation enthalpies by 0.05 eV per atom and volumes by 1.5% on average. Its competing phases and elements may have used any of our builds. Put on one zero, their energies agreed within 0.13 meV per atom in nine of ten, but about one magnetic run in fifty ended in another state."}, "notes": ["A learned potential took the relaxation's first steps, and DFT finished it. No distortion of lower symmetry was looked for, except any that an order of spins or orbitals brings, so the crystal may be unstable against one.", "The values with spin–orbit coupling rest on a further run, with no atom moved. All the others leave it out. In our tests on ThN and ThTe, the coupling raised the formation energy by 0.01 eV per atom in our DFT code, but by 0.06 and 0.03 in VASP.", "The hull is built from a list of measured and predicted phases of these elements, in the same method. Most of those were relaxed by a learned potential and then loosely by DFT, which in a few left the potential's cell as it was.", "In our tests the cohesive energies of Th to Cm missed by up to 1 eV per atom.", "The states at the Fermi level are averaged over about 0.1 eV.", "A label such as Zn1 counts that element's sites, in the structure's order.", "The formation energy is relative to fcc Th, hcp Zn and α-Ga.", "Our list of phases has no other structure of this formula, so none was compared.", "Thorium has no stable isotope, so this crystal is radioactive."], "structure": {"cell": {"a": 4.213, "c": 10.461}, "sites": [["Th", "2a", 0, 0, 0], ["Zn", "2a", 0, 0, 0.3797], ["Zn", "4b", 0, 0.5, 0.2512], ["Ga", "2a", 0, 0, 0.614]], "relaxed_in": "r²SCAN", "before_relaxation": {"source": "a calculated one from the Alexandria database", "space_group": "I4mm", "cell": {"a": 4.245, "c": 10.538}, "sites": [["Th", "2a", 0, 0, 0], ["Zn", "2a", 0, 0, 0.3795], ["Zn", "4b", 0, 0.5, 0.2507], ["Ga", "2a", 0, 0, 0.6125]]}}, "values": {"formation_energy_eV_per_atom": -0.445, "energy_above_hull_meV_per_atom": 0, "cohesive_energy_eV_per_atom": 3.08, "band_gap_eV": 0.0, "states_at_fermi_level_per_eV_per_atom": 0.3, "unenhanced_sommerfeld_coefficient_mJ_per_K2_per_mol_of_atoms": 0.72, "density_g_per_cm3": 8.91, "volume_Å3_per_atom": 18.57, "magnetic_order": "none", "formation_energy_with_spin_orbit_eV_per_atom": -0.447, "band_gap_with_spin_orbit_eV": 0.0, "states_at_fermi_level_with_spin_orbit_per_eV_per_atom": 0.3, "dimensions_of_bonding": 3, "is_polar": true, "nearest_neighbours_Å": {"Zn–Ga": 2.45, "Zn–Zn": 2.5, "Th–Ga": 3.21}, "neighbours": {"Th": "4 Ga at 3.21 Å and 12 Zn (4 at 3.23, 4 at 3.35 and 4 at 3.37 Å)", "Zn1": "1 Ga at 2.45 Å, 4 Zn at 2.50 Å and 4 Th at 3.23 Å", "Zn2": "6 Zn (2 at 2.50 and 4 at 2.98 Å), 2 Ga at 2.55 Å and 4 Th (2 at 3.35 and 2 at 3.37 Å) [distorted cuboctahedron]", "Ga": "5 Zn (1 at 2.45 and 4 at 2.55 Å) and 4 Th at 3.21 Å"}, "lowest_mixture_of_other_formulas": [{"formula": "Th2Zn17", "space_group": "R-3m", "share_of_atoms": 0.422, "formation_energy_eV_per_atom": -0.26, "structure_is_from": "the Materials Project"}, {"formula": "ThGa2", "space_group": "I4_1/amd", "share_of_atoms": 0.3, "formation_energy_eV_per_atom": -0.741, "structure_is_from": "the Materials Project"}, {"formula": "ThZn4", "space_group": "I4/mmm", "share_of_atoms": 0.278, "formation_energy_eV_per_atom": -0.335, "structure_is_from": "the Materials Project"}], "energy_above_that_mixture_meV_per_atom": -20}, "notes_on_the_results": {"notes": ["The relaxed crystal is itself among the listed phases, one from Alexandria.", "No lower state came from starting with parallel or opposed spins."]}, "run_times": {"relaxation_and_ground_state": ["The learned potential PET-MAD, first guess at the structure, which DFT may not use (5 atoms): 13 s on 4 vCPUs (AMD EPYC).", "Our DFT code, r²SCAN single point, 11 runs: from 3 s (5 atoms, 392 k-points, light settings) to 35 s (10 atoms, 288 k-points, spin-polarised, light settings) on 4 vCPUs, summing to 2.8 min.", "Our DFT code, r²SCAN relaxation (5 atoms, 400 k-points, 5 steps): 19 s on 4 vCPUs (Intel Xeon Platinum 8488C).", "Our DFT code, r²SCAN single point with band energies (5 atoms, 512 k-points, bands at 210 k-points): 18 s on 4 vCPUs (Intel Xeon 6975P-C).", "Our DFT code, r²SCAN single point with density of states (5 atoms, 243 k-points, 1,944-point k-mesh for the density of states): 15 s on 4 vCPUs (Intel Xeon Platinum 8488C).", "Our DFT code, r²SCAN+SOC single point with density of states (5 atoms, 243 k-points, 1,944-point k-mesh for the density of states): 38 s on 4 vCPUs (Intel Xeon 6975P-C).", "Together these used 18 vCPU-minutes."]}}